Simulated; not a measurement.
{"formula": "CaVTeO6", "space_group": "P-31c", "property": "band gap", "method": {"name": "HSE06, without phonons or spin–orbit coupling, but for the values that name the coupling", "program": "dft", "known_error": "In our tests on seven magnetic oxides of Ti or V, HSE06's gap was 0.9 to 2.2 eV wider than the measured one."}, "notes": ["Whether the gap is direct is judged in the zone of the magnetic cell, which is twice as large as the crystal's primitive cell and folds its bands.", "Excitations within a partly filled d shell can absorb light far below this gap.", "That is with the moments along c, and is only an estimate, since a magnet's band edges may be other states in the two methods.", "The remaining notes are on the crystal's structure and ground state.", "r²SCAN can choose the wrong magnetic order, or give one to a crystal that really has none."], "caution": "The crystal's structure or ground state is in some doubt; see the notes after the results.", "structure": {"cell": {"a": 5.126, "c": 10.03}, "sites": [["Ca", "2b", 0, 0, 0], ["V", "2c", "1/3", "2/3", 0.25], ["Te", "2d", "2/3", "1/3", 0.25], ["O", "12i", 0.0008, 0.3758, 0.6437]], "relaxed_in": "r²SCAN", "starting_structure": "a calculated one from the Alexandria database"}, "values": {"band_gap_eV": 2.89, "gap_type": "indirect", "least_direct_gap_eV": 2.99, "band_gap_with_spin_orbit_eV": 2.89, "sizes_of_the_largest_moments_within_atomic_spheres_μB": {"V": 0.79}}, "ground_state": {"method": "r²SCAN", "program": "dft", "energy_above_hull_meV_per_atom": 38, "band_gap_eV": 0.78, "band_gap_with_spin_orbit_eV": 0.78, "magnetic_order": "antiferromagnetic"}, "notes_on_the_results": {"notes": ["Spin–orbit coupling doesn't change the gap in r²SCAN on this structure, and so is taken not to change HSE06's.", "The remaining notes are on the crystal's structure and ground state.", "In its magnetic order, a distortion strains the crystal by up to 1.7% and shifts atoms by up to 0.05 Å, which is averaged out in the structure that is given."]}, "run_times": {"this_property": ["HSE06 single point with band energies (36 atoms, 16 k-points, bands at 5 k-points, spin-polarised): 1.9 min on 16 vCPUs (AMD EPYC)."]}}